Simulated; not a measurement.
{"formula": "Pb3O2Br2", "space_group": "Pnma", "property": "large polarons", "method": {"name": "r²SCAN+rVV10, by Fröhlich's model and Feynman's solution of it, from the band masses, the Born charges and the vibrations at Γ, with the response to a field in r²SCAN", "program": "dft", "known_error": "In our tests on six simple semiconductors and halides, the electrons' coupling lay within 20% of the value that follows from measurements in five (listed by Devreese, arXiv:cond-mat/0004497) and was half of it in CuCl (whose measured phonon we took from memory), and holes, edges of d or f bands and compounds of Pb, Bi or Po weren't tested."}, "notes": ["Spin–orbit coupling is left out. Where an edge is made of the levels of Pb or Br, other than s levels, it can change that carrier's mass severalfold, and the other values change with the mass.", "Masses are in electron masses, at the polar phonons' energy from each band edge, and α is the Fröhlich coupling. The model leaves out short-range forces, which can trap a carrier whatever its α.", "Here k is in the reciprocal vectors of the cell that is given.", "The remaining notes are on the crystal's structure and ground state.", "The gap in r²SCAN+rVV10 is typically 20 to 30% too narrow, by our tests.", "With spin–orbit coupling a gap in r²SCAN+rVV10 is usually too narrow, so it needn't be nearer the real one than the gap without."], "caution": "The crystal's structure or ground state is in some doubt; see the notes after the results.", "values": {"electron_frohlich_coupling": 2.62, "electron_polaron_binding_meV": 72, "electron_polaron_mass_m_e": 0.99, "hole_frohlich_coupling": null, "hole_polaron_binding_meV": null, "hole_polaron_mass_m_e": null, "mean_longitudinal_polar_phonon_meV": 26}, "structure": {"cell": {"a": 12.229, "b": 5.876, "c": 9.787}, "sites": [["Pb", "4c", 0.0583, 0.25, 0.2118], ["Pb", "4c", 0.0776, 0.25, 0.5802], ["Pb", "4c", 0.286, 0.25, 0.8698], ["O", "8d", 0.079, 0.0042, 0.3905], ["Br", "4c", 0.3113, 0.25, 0.1966], ["Br", "4c", 0.369, 0.25, 0.5758]], "relaxed_in": "r²SCAN+rVV10", "starting_structure": "a measured one from the Crystallography Open Database"}, "ground_state": {"method": "r²SCAN+rVV10", "program": "dft", "energy_above_hull_meV_per_atom": 0, "magnetic_order": "none"}, "notes_on_the_results": {"notes": ["ε∞ is 5.18 and ε₀ is 18.0, and 1/ε∞ − 1/ε₀, as a mean over directions, is 0.137. The longitudinal polar modes that screen most lie between 12 and 55 meV. One mean stands for them only roughly.", "Electrons, at Γ: the conductivity mass is 0.48, and α uses ⟨√m⟩² = 0.63. Summed over the polar modes, α is 2.62, and with a mean phonon of 26 meV the length √(ħ/2mω) is 15.1 Å. The polaron is bound by 71.8 meV, and its mass is 0.99. With the band's anisotropy, the coupling adds to the polaron's mass, to first order, as α = 3.58 would in a round band. By direction and band, the masses run from about 0.21 to 3.8 or more, so one mass stands for them only roughly. At 0.29 Å⁻¹ from this edge the band is still within 0.04 eV of it, so these carriers' values are rough.", "Holes, at a point near k = (0.02, 0.34, 0.3): the conductivity mass is 3.1, and α uses ⟨√m⟩² = 3.7. Summed over the polar modes, α is 6.40, and with a mean phonon of 26 meV the length √(ħ/2mω) is 6.4 Å. The polaron is bound by 185 meV, and its mass is 65. With the band's anisotropy, the coupling adds to the polaron's mass, to first order, as α = 8.94 would in a round band. By direction and band, the masses run from about 1.5 to 32 or more, so one mass stands for them only roughly. The polaron's binding and mass are unsure, since so strongly coupled a carrier may well trap itself and hop, which a large polaron's model doesn't describe. None of these numbers for the holes counts as a value, since in some directions their band turns back short of the energy at which its mass is fitted, so that the fitted masses jump from one direction to the next.", "Each band within 0.12 eV of an edge is calculated out to 0.4 Å⁻¹ from it, and interpolated smoothly between the calculated directions. The conductivity mass is from the carriers' mean squared speed in those bands, by Boltzmann's weights. Their kT is set to two fifths of the phonons' energy, so that a parabolic band's current would be carried at that energy.", "For the coupling and the range of masses, a band is taken as a parabola in each direction, which understates α and the polaron's mass where it flattens further out. Where it doesn't reach the phonons' energy, the parabola is fitted where it comes nearest to that, and is rough. In the coupling, a split-off band counts by its Boltzmann factor at 300 K, or is left out if it's over 0.04 eV away and flat in some direction. A polaron's mass is the conductivity mass times the factor that Feynman's whole solution gives for the ellipsoid that best fits its band.", "The remaining notes are on the crystal's structure and ground state.", "The ground state's band edges weren't searched for again with spin–orbit coupling, so its gap with that may be too wide."]}, "run_times": {"this_property": ["r²SCAN+rVV10 finite-difference Γ-point phonons with their ground state (28 atoms, 24 k-points): 2.3 min on 16 vCPUs (AMD EPYC).", "r²SCAN DFPT permittivity and Born charges with their ground state (28 atoms, 24 k-points, further k-points of its own for the field's response): 2.4 min on 16 vCPUs (AMD EPYC).", "r²SCAN+rVV10 single point with band energies, 2 runs (28 atoms, 16 k-points): 13 s (bands at 56 k-points) and 79 s (bands at 393 k-points) on 16 vCPUs.", "r²SCAN+rVV10 single point with band energies (28 atoms, 16 k-points, bands at 1 k-point): 23 s on 4 vCPUs (Intel Xeon).", "Together these used 1.7 vCPU-hours."]}}